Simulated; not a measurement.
{"formula": "Mn5Ge2", "space_group": "Ibam", "property": "a calculation that gave no result", "of": {"calculation": "the vibrations' shifts with pressure"}, "method": {"name": "the vibrations' shifts with pressure, for the crystal as relaxed in r²SCAN", "program": "dft"}, "notes": ["The remaining notes are on the crystal's structure and ground state.", "r²SCAN can give a metal moments that are too large, or that the real one lacks, and can choose the wrong order.", "r²SCAN's large moments on Mn made several metals' volumes over 5% too large in our tests."], "caution": "Some of these results are doubtful; see the notes after them.", "structure": {"cell": {"a": 6.263, "b": 12.102, "c": 5.381}, "sites": [["Mn", "4a", 0, 0, 0.25], ["Mn", "8g", 0, 0.2314, 0.25], ["Mn", "8j", 0.1833, 0.4038, 0], ["Ge", "8j", 0.2244, 0.6185, 0]], "relaxed_in": "r²SCAN", "starting_structure": "a calculated one from the Materials Project"}, "ground_state": {"method": "r²SCAN", "program": "dft", "energy_above_hull_meV_per_atom": 0, "magnetic_order": "ferrimagnetic"}, "notes_on_the_results": {"notes": ["No shifts with pressure are given, since the cell's shape doesn't follow smoothly.", "The remaining notes are on the crystal's structure and ground state.", "Learned potentials relaxed some other structures of this formula and put them higher, and DFT didn't calculate them, so one may still be lower."]}, "run_times": {"this_calculation": ["r²SCAN relaxation in a fixed cell, 8 runs (14 atoms, 432 k-points, spin-polarised): from 38 s (2 steps) to 61 s (3 steps) on 16 vCPUs (AMD EPYC), summing to 6.8 min."]}}